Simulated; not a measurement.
{"formula": "Na2TeF6", "space_group": "P-31m", "property": "relaxed structure and formation energy", "method": {"name": "r²SCAN", "program": "our DFT code", "known_error": "On oxides and halides in our tests, it missed measured formation enthalpies by 0.07 eV per atom and volumes by 1% on average. Its competing phases and elements may have used any of our builds. Put on one zero, their energies agreed within 0.13 meV per atom in nine of ten, but about one magnetic run in fifty ended in another state."}, "notes": ["A learned potential took the relaxation's first steps, and DFT finished it. No distortion of lower symmetry was looked for, except any that an order of spins or orbitals brings, so the crystal may be unstable against one.", "The values with spin–orbit coupling rest on a further run, with no atom moved. All the others leave it out. In our tests on six compounds, our DFT code and VASP differed by 0.01 eV per atom on average in the coupling's effect on the formation energy.", "The hull is built from a list of measured and predicted phases of these elements, in the same method. Most of those were relaxed by a learned potential and then loosely by DFT, which in a few left the potential's cell as it was.", "The formation energy is relative to bcc Na, trigonal Te and F₂ molecules.", "The gap of a halide in r²SCAN is typically 25 to 35% too narrow, by our tests.", "With spin–orbit coupling a gap in r²SCAN is usually too narrow, so it needn't be nearer the real one than the gap without."], "values": {"formation_energy_eV_per_atom": -2.551, "energy_above_hull_meV_per_atom": 64, "cohesive_energy_eV_per_atom": 3.63, "band_gap_eV": 4.49, "gap_is_direct": false, "least_direct_gap_eV": 4.52, "density_g_per_cm3": 3.69, "volume_Å3_per_atom": 14.36, "magnetic_order": "none", "formation_energy_with_spin_orbit_eV_per_atom": -2.541, "band_gap_with_spin_orbit_eV": 4.31, "least_direct_gap_with_spin_orbit_eV": 4.33, "dimensions_of_bonding": 3, "is_polar": false, "nearest_neighbours_Å": {"Te–F": 2.09, "Na–F": 2.28}, "neighbours": {"Na": "6 F at 2.28 Å [NaF₆ octahedron, angles 82 to 94°]", "Te": "6 F at 2.09 Å [TeF₆ octahedron]", "F": "1 Te at 2.09 Å and 2 Na at 2.28 Å"}, "shortest_distances_of_other_pairs_Å": {"Na–Na": 3.2}, "lowest_mixture_of_other_formulas": [{"formula": "NaTeF5", "space_group": "Pnma", "share_of_atoms": 0.778, "formation_energy_eV_per_atom": -2.519, "structure_is_from": "the Materials Project"}, {"formula": "NaF", "space_group": "Fm-3m", "share_of_atoms": 0.222, "formation_energy_eV_per_atom": -2.951, "structure_is_from": "the Materials Project"}], "energy_above_that_mixture_meV_per_atom": 64}, "structure": {"cell": {"a": 5.547, "c": 4.851}, "sites": [["Na", "2c", "1/3", "2/3", 0], ["Te", "1b", 0, 0, 0.5], ["F", "6k", 0.309, 0, 0.2544]], "relaxed_in": "r²SCAN", "before_relaxation": {"source": "a calculated one, made by putting other elements into a structure from the Materials Project or the Crystallography Open Database and relaxing it with the learned potential PET-OMat", "space_group": "P-31m", "cell": {"a": 5.656, "c": 4.929}, "sites": [["Na", "2c", "1/3", "2/3", 0], ["Te", "1b", 0, 0, 0.5], ["F", "6k", 0.3057, 0, 0.2565]]}}, "notes_on_the_results": {"notes": ["Through its 6 F, Na shares edges with 3 Na, and corners with 6 Te. Through its 6 F, Te shares corners with 12 Na.", "Another structure of this formula, one from Alexandria in space group P4_2/mnm, lies 2 meV per atom below the crystal, which counts as a tie, and its volume is about 5% larger.", "No moments survive from a start with parallel spins.", "The band gap is indirect, from a point near k = (0.66, −0.33, 0.19) to A. The least direct gap lies at A. Here k is in the reciprocal axes of the conventional cell."]}, "run_times": {"relaxation_and_ground_state": ["The learned potential PET-MAD, first guess at the structure, which DFT may not use (9 atoms): 9 s on 4 vCPUs (AMD EPYC).", "Our DFT code, r²SCAN single point, 3 runs (9 atoms): from 5 s (4×4×4 k-mesh) to 11 s (324 k-points) on 4 vCPUs (Intel Xeon), summing to 25 s.", "Our DFT code, r²SCAN relaxation (9 atoms, 80 k-points, 5 steps): 9 s on 4 vCPUs (Intel Xeon).", "Our DFT code, r²SCAN single point with band energies, 3 runs (9 atoms, 80 k-points): from 5 s (bands at 22 k-points) to 8 s (bands at 83 k-points) on 4 vCPUs (Intel Xeon), summing to 19 s.", "Our DFT code, r²SCAN+SOC single point with band energies (9 atoms, 4×4×4 k-mesh, bands at 8 k-points): 11 s on 4 vCPUs (Intel Xeon).", "Our DFT code, r²SCAN+SOC single point with band energies (9 atoms, 4×4×4 k-mesh, with a search for the band edges over many further k-points): 9 s on 16 vCPUs (Intel Xeon).", "Together these used 7.3 vCPU-minutes."]}}